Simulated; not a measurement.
{"title": "P in place of As, by its depth in AlAs(110)", "sort": "surface segregation", "process": "epitaxy on AlAs from the vapour, or its doping, pretreatment or contamination", "equation": "P (deep) + As (shallow) → P (shallow) + As (deep)", "surface": "AlAs(110): unreconstructed, and the face of cleavage rather than the usual one of growth. It is clean.", "series": [{"series": "surface segregation, as the crystal changes (dopant: P; its sublattice: anion sites; face: (110); cover: none)", "what_changes": "the crystal", "here": "AlAs"}, {"series": "surface segregation, as the dopant changes (its sublattice: anion sites; crystal: AlAs; face: (110); cover: none)", "what_changes": "the dopant", "here": "P"}, {"series": "surface segregation, as the face changes (dopant: P; its sublattice: anion sites; crystal: AlAs; cover: none)", "what_changes": "the face", "here": "(110)"}], "method": {"slab": "The slab has 9 atomic layers, and was built at the bulk's r²SCAN+rVV10 lattice constants. Its lowest layer is held, as is the underside's ending of H. The top's reconstruction and cover were chosen, and weren't tested against others. The dopant was relaxed from the lattice's sites. No other form, such as an interstitial, was searched for. For this record DFT relaxed all but the 24 held atoms of the slab's 120 (Al₅₄As₅₃PH₁₂), in a periodic cell of 12.02 by 11.33 Å at 90° (1.36 nm²) that is 30 Å high.", "dft": "Plane-wave PAW DFT in our DFT code, with a cutoff of 510 eV (around which the plane waves fade out), a 2×2 mesh of k-points shifted from Γ by 0.5 and 0.5 of a step, Gaussian smearing of 0.02 eV and a dipole correction. Structures were converged on r²SCAN+rVV10's own forces, to 0.03 eV/Å unless a doubt says otherwise, by our optimiser, in which a learned potential only chooses the next point. Each energy is then a single point with a search for lower electronic states, magnetic ones included. The values in HSE06-D3(BJ), rev-vdW-DF2, RPBE and ωB97M-V are such single points on r²SCAN+rVV10's structures, and not those methods' own minima or saddles. RPBE has no dispersion term, so can put a state that dispersion binds, as it does a large adsorbed molecule, far too high.", "search": "Each slab was relaxed by DFT from the built lattice, with no search for rebuilt forms, so a lower form may exist."}, "known_errors": ["This sort of step missed our check against measurements. Against 6 measured segregation enthalpies on Si(001) and Ge(001), r²SCAN+rVV10 was off by 0.29 eV on average (53% of their mean size), and too low in 4. On the same structures the error was 0.30 eV (53%) in HSE06-D3(BJ), 0.26 eV (47%) in rev-vdW-DF2, 0.28 eV (51%) in RPBE. Of 9 differences over 0.3 eV between those cases, r²SCAN+rVV10 had the right sign in 8, and was off by 0.39 eV (72%) on average. The references are all one laboratory's, from growth that may not have reached equilibrium, and no compound was checked.", "On our structures, mostly of non-metals, VASP's single points repeated 133 of r²SCAN+rVV10's barriers to 0.008 eV on average (1% of their mean size), and 159 reaction energies to 0.012 eV (1%). A finer k-mesh moved such values by under 0.01 eV on average (under 1%), and by 0.17 eV at most.", "Segregation energies can depend more on the k-mesh than that average, where the dopant gives a carrier. A dopant can also give its carrier to the surface's own states, and its energy then needn't have levelled off by the deep reference's layer.", "Energies are electronic ones, extrapolated to no smearing, with no zero-point, thermal or entropy terms and no spin–orbit coupling. They hold for this slab and coverage, and the slab's size wasn't varied for this case."], "values": [{"quantity": "segregation energy to the top atomic layer", "definition": "The neutral slab's energy with the P atom there, less that with it in the sixth atomic layer, so it's negative where the shallower site is favoured. There is one P atom to 136 Å² of the face, so neither state is the dilute bulk's.", "eV": {"r²SCAN+rVV10": 0.17, "HSE06-D3(BJ)": 0.15, "rev-vdW-DF2": 0.22, "RPBE": 0.22, "ωB97M-V": 0.15}, "agreement": "The slab's 4 methods with dispersion agree on the sign, and span 0.07 eV, or 41% of r²SCAN+rVV10's value. RPBE, without dispersion, has the same sign as r²SCAN+rVV10."}, {"quantity": "segregation energy to the second atomic layer", "definition": "As for the value before, at this site.", "eV": {"r²SCAN+rVV10": 0.0, "HSE06-D3(BJ)": -0.01, "rev-vdW-DF2": 0.0, "RPBE": 0.0, "ωB97M-V": -0.01}, "agreement": "The slab's 4 methods with dispersion span 0.01 eV."}, {"quantity": "segregation energy to the third atomic layer", "definition": "As for the value before, at this site.", "eV": {"r²SCAN+rVV10": 0.03, "HSE06-D3(BJ)": 0.03, "rev-vdW-DF2": 0.03, "RPBE": 0.04, "ωB97M-V": 0.03}, "agreement": "The slab's 4 methods with dispersion agree on the sign, and span 0.00 eV."}, {"quantity": "segregation energy to the fourth atomic layer", "definition": "As for the value before, at this site.", "eV": {"r²SCAN+rVV10": 0.0, "HSE06-D3(BJ)": 0.0, "rev-vdW-DF2": 0.0, "RPBE": 0.0, "ωB97M-V": 0.0}, "agreement": "The slab's 4 methods with dispersion span 0.00 eV."}], "states": {"about": "All of these are r²SCAN+rVV10's, unless a key names another method. An atom's number is its place in the cell, and a bonded neighbour is any atom within about 1.3 times the sum of the covalent radii, which at a saddle can be a mere contact. A slab's gap and edges are those of the whole thin slab at its k-points, surface states and underside included, so they aren't the material's own. Those points omit Γ, so they can overstate even the slab's gap, and serve only to compare states. The dipole is the whole cell's, and is positive where its positive end is on top.", "each": [{"state": "P in the top atomic layer", "formula": "Al₅₄As₅₃PH₁₂", "forms_relaxed_by_dft": 1, "bonded_neighbours_Å": {"P4": "Al8 2.33, Al7 2.33, Al16 2.36"}, "bader_charges_e": {"P4": -2.06}, "gap_eV": {"r²SCAN+rVV10": 1.74, "HSE06-D3(BJ)": 2.08}, "band_edges_from_the_vacuum_eV": {"r²SCAN+rVV10": {"highest_filled": -5.74, "lowest_empty": -4.0}, "HSE06-D3(BJ)": {"highest_filled": -5.92, "lowest_empty": -3.85}}, "dipole_e_Å": 0.04, "positions_Å": "P4 2.00 4.05 23.40; Al7 0.03 5.16 22.83; Al8 3.97 5.16 22.83; Al16 2.00 2.79 21.40"}, {"state": "P in the second atomic layer", "formula": "Al₅₄As₅₃PH₁₂", "forms_relaxed_by_dft": 1, "bonded_neighbours_Å": {"P20": "Al8 2.35, Al22 2.40, Al23 2.40, Al32 2.40"}, "bader_charges_e": {"P20": -2.22}, "gap_eV": {"r²SCAN+rVV10": 1.76, "HSE06-D3(BJ)": 2.09}, "band_edges_from_the_vacuum_eV": {"r²SCAN+rVV10": {"highest_filled": -5.76, "lowest_empty": -4.0}, "HSE06-D3(BJ)": {"highest_filled": -5.94, "lowest_empty": -3.85}}, "dipole_e_Å": 0.03, "positions_Å": "Al8 4.01 5.24 22.78; P20 4.01 7.02 21.25; Al22 2.05 8.40 21.38; Al23 5.96 8.40 21.38; Al32 4.01 5.62 19.31"}, {"state": "P in the third atomic layer", "formula": "Al₅₄As₅₃PH₁₂", "forms_relaxed_by_dft": 1, "bonded_neighbours_Å": {"P28": "Al40 2.39, Al31 2.40, Al32 2.40, Al16 2.42"}, "bader_charges_e": {"P28": -2.21}, "gap_eV": {"r²SCAN+rVV10": 1.75, "HSE06-D3(BJ)": 2.09}, "band_edges_from_the_vacuum_eV": {"r²SCAN+rVV10": {"highest_filled": -5.75, "lowest_empty": -4.0}, "HSE06-D3(BJ)": {"highest_filled": -5.93, "lowest_empty": -3.85}}, "dipole_e_Å": 0.04, "positions_Å": "Al16 2.00 2.82 21.32; P28 2.00 4.16 19.31; Al31 0.05 5.55 19.27; Al32 3.96 5.55 19.27; Al40 2.00 2.79 17.35"}, {"state": "P in the fourth atomic layer", "formula": "Al₅₄As₅₃PH₁₂", "forms_relaxed_by_dft": 1, "bonded_neighbours_Å": {"P44": "Al32 2.38, Al56 2.39, Al47 2.39, Al46 2.39"}, "bader_charges_e": {"P44": -2.21}, "gap_eV": {"r²SCAN+rVV10": 1.76, "HSE06-D3(BJ)": 2.09}, "band_edges_from_the_vacuum_eV": {"r²SCAN+rVV10": {"highest_filled": -5.75, "lowest_empty": -3.99}, "HSE06-D3(BJ)": {"highest_filled": -5.94, "lowest_empty": -3.84}}, "dipole_e_Å": 0.04, "positions_Å": "Al32 4.01 5.62 19.22; P44 4.01 7.01 17.28; Al46 2.05 8.39 17.30; Al47 5.96 8.39 17.30; Al56 4.01 5.62 15.34"}, {"state": "P in the sixth atomic layer", "formula": "Al₅₄As₅₃PH₁₂", "forms_relaxed_by_dft": 1, "bonded_neighbours_Å": {"P68": "Al80 2.39, Al56 2.39, Al71 2.39, Al70 2.39"}, "bader_charges_e": {"P68": -2.21}, "gap_eV": {"r²SCAN+rVV10": 1.76, "HSE06-D3(BJ)": 2.09}, "band_edges_from_the_vacuum_eV": {"r²SCAN+rVV10": {"highest_filled": -5.75, "lowest_empty": -3.99}, "HSE06-D3(BJ)": {"highest_filled": -5.93, "lowest_empty": -3.84}}, "dipole_e_Å": 0.04, "positions_Å": "Al56 4.01 5.62 15.23; P68 4.01 7.00 13.29; Al70 2.05 8.38 13.28; Al71 5.96 8.38 13.28; Al80 4.01 5.62 11.35"}]}, "run_times": ["r²SCAN+rVV10 relaxation in our DFT code, with the learned potential PET-MAD choosing the steps, 5 runs (120 atoms): 103 to 207 s each on 16 vCPUs (AMD EPYC, Intel Xeon).", "r²SCAN+rVV10 single point in our DFT code, with a search for lower electronic states, 5 runs (120 atoms): 187 to 756 s each on 16 vCPUs (AMD EPYC, Intel Xeon).", "rev-vdW-DF2 single point in our DFT code, with a search for lower electronic states, 5 runs (120 atoms): 166 to 197 s each on 16 vCPUs (AMD EPYC 9755, Intel Xeon, Intel Xeon 6975P-C).", "RPBE single point in our DFT code, with a search for lower electronic states, 5 runs (120 atoms): 99 to 294 s each on 16 vCPUs (AMD EPYC, Intel Xeon).", "HSE06-D3(BJ) single point in our DFT code, with a search for lower electronic states, 5 runs (120 atoms): 31 to 34 s each on one H100.", "ωB97M-V single point in our DFT code, with a search for lower electronic states, 5 runs (120 atoms): 82 to 87 s each on one H100."]}